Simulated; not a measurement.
{"formula": "CdBeO2", "space_group": "Pna2_1", "property": "elastic stiffness", "method": {"name": "r²SCAN, from the stresses under strains of about 1% with the atoms relaxed, at 0 K", "program": "dft", "known_error": "In our tests of r²SCAN on semiconductors and insulators without moments, the bulk modulus was typically 6% from the measured one (167 crystals), and the shear modulus 4%, mostly too high (57)."}, "notes": ["The constants are the independent ones, in Voigt's notation, with x along a and y in the plane of a and b.", "The first three moduli are a polycrystal's, as Hill's means of Reuss's and Voigt's bounds, and they give the sound speeds and the Debye temperature. The hydrostatic bulk modulus is a single crystal's, in the limit of zero pressure. The minimum conductivity is Cahill's estimate of what vibrations alone would carry in the same solid fully disordered, at high temperature, and isn't the crystal's.", "An elastically stable crystal can still have unstable vibrations.", "The remaining notes are on the crystal's structure and ground state.", "The gap of an oxide of Zn, Cd, In or tetravalent Sn in r²SCAN is often half the real one."], "structure": {"cell": {"a": 5.225, "b": 6.414, "c": 5.013}, "sites": [["Cd", "4a", 0.0908, 0.1221, 0], ["Be", "4a", 0.0632, 0.6252, 0.0069], ["O", "4a", 0.0272, 0.5759, 0.3282], ["O", "4a", 0.1252, 0.1712, 0.4382]], "relaxed_in": "r²SCAN", "starting_structure": "a calculated one from the Alexandria database"}, "values": {"bulk_modulus_GPa": 155, "shear_modulus_GPa": 62.1, "young_modulus_GPa": 164, "poisson_ratio": 0.32, "elastically_stable": true, "elastic_constants_GPa": {"C11": 202, "C12": 129, "C13": 87.2, "C22": 243, "C23": 131, "C33": 279, "C44": 71.4, "C55": 48.2, "C66": 74.7}, "density_g_per_cm3": 6.07, "hydrostatic_bulk_modulus_GPa": 153, "bulk_modulus_bounds_GPa": [153, 157], "shear_modulus_bounds_GPa": [60.1, 64.0], "universal_anisotropy_index": 0.35, "bulk_over_shear_modulus": 2.5, "young_moduli_along_x_y_z_GPa": [132, 137, 206], "linear_compressibilities_along_x_y_z_per_TPa": [3.25, 1.36, 1.93], "longitudinal_sound_speed_km_per_s": 6.26, "transverse_sound_speed_km_per_s": 3.2, "mean_sound_speed_km_per_s": 3.58, "debye_temperature_K": 487, "minimum_lattice_thermal_conductivity_W_per_m_K": 1.5}, "ground_state": {"method": "r²SCAN", "program": "dft", "energy_above_hull_meV_per_atom": 90, "magnetic_order": "none"}, "run_times": {"this_property": ["r²SCAN relaxation in a fixed cell for the elastic constants, 7 runs (16 atoms, 120 k-points): from 11 s (3 steps) to 19 s (4 steps) on 16 vCPUs (AMD EPYC), summing to 2.0 min."]}}